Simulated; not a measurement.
{"material": "amorphous SiO₂/largely crystalline HfO₂ with an oxide layer of Bi, at 3.6×10¹⁴ cations/cm²", "family": "thinner and thicker dipole layers between amorphous silica and largely crystalline hafnia", "design": {"dopant": "Bi", "codopant": null, "share": 50, "cations": 4}, "added_cations_1e14_per_cm2": {"Bi": 3.63}, "method": "Learned potentials made this structure. NEP89 quenched the two films, and PET-MAD relaxed them, and then, with every mass set to 25 u, melted the middle of the stack at 5000 K, held it at 3200 K for 4.5 ps, cooled it to 1400 K in 9 ps and then to 100 K, and relaxed it. r²SCAN at 500 eV (PAW, Γ point, dipole correction) then relaxed it for up to 12 steps, towards 0.12 eV/Å. Atoms tagged 0 stayed where the potentials put them, and those tagged 2 moved as one body. The undoped stacks' and crystalline oxides' values were calculated beforehand in the DFT code, with the same PAW files. A threshold shift is the vacuum step of a blank, which is the same stack with a layer of HfO₂, less this stack's. The blank's layer has as many cations as this one. What HSE06 adds to the blank is taken from a blank with eight. No cell was tested for whether bonds still join the silica to the hafnia.", "check_against_measurements": "At this dose the method failed its check. With La, Al and Y, mean shifts from the blank were 0.165 V off, where predicting no shift gives 0.166, though the three came out in the measured order. From the stack with no layer, which wasn't the check's zero, they were 0.05 V off. The measured values were interpolated or scaled from other doses, and the other elements and quantities are unchecked at this one. No measured shift was compared for Bi.", "limits": "There is no silicon channel, gate metal or fixed charge, and the layer was put at the interface by hand. The potentials have no explicit long-range electrostatics. PET-MAD's energies favour large dipoles more than r²SCAN's do, so it probably exaggerates differences between layers. The slab's free faces can set its gap. The melt's height is fixed by an assumed volume for each oxide, which the added thickness mostly repeats.", "note": "This is one small glass. Its step scatters from glass to glass by 0.6 to 1.2 V, depending on the layer, so only the mean of many is a prediction. A state's shares are as the DFT code divides it among the atoms, and another division would give other shares.", "zero_of_the_shifts": "The blank only adds HfO₂ to HfO₂, which should shift nothing, yet its vacuum step lies 0.21 ± 0.05 V from that of the stack with no layer, for an unknown cause. So the zero of these shifts is unsure by about that much, and those from the blank were mostly more negative than the measured ones.", "threshold_shift_of_all_cells_V": {"mean": -0.483, "standard_error": 0.069, "cells": 128, "mean_from_the_stack_with_no_layer": -0.269}, "r2SCAN": {"vacuum_step_hafnia_less_silica_eV": -1.504, "slab_gap_eV": 3.694, "highest_filled_state_shares": {"O": 0.95, "Si": 0.0, "Hf": 0.05, "Bi": 0.0}, "lowest_empty_state_shares": {"O": 0.42, "Si": 0.03, "Hf": 0.03, "Bi": 0.52}, "threshold_shift_V": 1.179, "largest_force_left_eV_per_angstrom": 0.115, "dopants": {"Bi": {"effective_coordination_number": 3.03, "oxygen_bond_angstrom": 2.117, "share_of_its_oxygens_on_Si": 0.64, "share_of_its_oxygens_on_Hf": 0.27}}, "Si_O_Si_bridges": 40, "oxygens_on_one_Si": 16, "O_O_bonds": 0}, "structure_from_the_learned_potentials": {"cell_angstrom": [10.5, 10.5, 29.0], "elements": "O Si O O O O Si O O O Si O O O Si O O Si O Si O Si O O O Si O Si Si O Si Si O O O O Si O O O O O Si O O O O O Si Si Si Si O O O O O O O O Si O O Si Si Si O O Si O Si O Hf O O O Hf Hf Hf O O O Hf Hf O O O Hf Hf O O Hf O O O O Hf O O Hf Hf Hf O O O O O O Hf O Hf O O O O O Hf O Hf Hf O Hf O Hf O O O O O O Hf O Hf O O O O O Hf Hf O O O O O O O O O Bi Bi O Bi Bi", "tags": "1010111101100101101110101000101111011100001000010010101001000001011011002222222111221221121211111221122211222111212121212121212122112212121112111111111111", "positions_angstrom": [[5.512, 2.35, 13.386], [9.276, 6.598, 9.18], [2.335, 0.448, 11.529], [2.996, 5.014, 5.463], [8.89, 6.367, 15.564], [7.529, 0.665, 11.604], [6.468, 4.129, 15.965], [10.185, 1.178, 11.949], [1.563, 6.036, 7.194], [8.756, 6.486, 10.7], [1.266, 1.574, 12.15], [9.256, 2.443, 7.748], [2.486, 1.594, 9.188], [6.054, 0.312, 15.007], [8.118, 1.306, 7.637], [9.274, 7.62, 17.816], [3.645, 5.44, 12.356], [5.619, 5.34, 8.734], [1.438, 1.826, 13.735], [3.367, 0.586, 10.206], [6.797, 4.155, 17.612], [3.418, 9.474, 7.717], [0.931, 5.946, 13.0], [8.483, 7.932, 8.662], [1.179, 2.317, 16.269], [4.455, 5.193, 6.166], [5.246, 6.572, 5.804], [1.819, 4.564, 6.531], [5.13, 1.598, 14.774], [4.248, 5.209, 7.824], [2.247, 2.41, 15.042], [0.901, 3.998, 10.546], [8.121, 2.87, 12.787], [6.376, 2.908, 10.918], [0.328, 7.123, 9.127], [5.591, 7.258, 12.364], [8.273, 7.49, 16.525], [1.769, 5.357, 10.58], [0.644, 3.569, 9.035], [4.739, 2.2, 7.88], [10.146, 8.079, 6.753], [4.772, 8.794, 7.142], [8.677, 1.317, 12.615], [6.522, 4.073, 8.215], [7.016, 1.912, 6.603], [3.622, 9.763, 9.32], [6.17, 6.789, 8.262], [4.942, 0.898, 10.583], [5.922, 2.996, 7.124], [5.887, 7.631, 6.889], [6.521, 1.352, 10.464], [8.675, 8.676, 7.236], [2.77, 3.946, 14.974], [8.685, 10.321, 7.285], [1.73, 2.904, 11.388], [0.257, 4.085, 6.428], [2.465, 3.141, 7.052], [8.121, 8.876, 15.726], [2.119, 8.528, 7.57], [7.323, 1.287, 9.052], [10.026, 3.853, 7.881], [3.101, 0.407, 6.984], [5.366, 3.873, 5.864], [5.172, 5.78, 11.893], [0.922, 7.451, 7.633], [6.549, 3.22, 12.489], [6.232, 4.79, 12.691], [9.201, 5.213, 8.282], [2.194, 6.104, 11.952], [5.338, 5.457, 10.311], [3.167, 1.871, 7.732], [7.318, 8.254, 6.399], [9.775, 2.396, 22.007], [8.42, 9.4, 23.468], [3.169, 5.896, 23.477], [8.42, 5.896, 23.469], [9.788, 5.895, 22.0], [7.118, 4.144, 23.106], [9.787, 9.397, 21.999], [5.451, 5.387, 15.81], [9.237, 0.733, 17.476], [1.879, 5.723, 19.517], [1.873, 7.646, 23.107], [7.125, 7.647, 23.099], [7.099, 5.875, 19.515], [8.361, 0.66, 21.517], [5.97, 2.398, 23.535], [0.356, 1.839, 18.084], [8.045, 7.878, 19.497], [3.111, 4.139, 21.526], [9.586, 2.344, 19.74], [1.865, 0.648, 23.114], [3.915, 6.936, 17.545], [4.084, 1.024, 17.775], [9.681, 4.252, 17.741], [4.077, 9.548, 13.437], [7.912, 0.294, 15.899], [0.717, 2.396, 23.537], [5.64, 4.144, 21.722], [5.515, 2.3, 18.126], [3.228, 5.626, 15.96], [4.535, 5.897, 22.005], [0.392, 4.144, 21.724], [5.98, 5.902, 23.527], [2.426, 7.701, 11.783], [7.05, 2.453, 19.545], [3.124, 7.648, 21.523], [5.639, 0.65, 21.723], [4.523, 2.398, 22.014], [9.373, 9.426, 19.92], [3.03, 0.7, 19.358], [4.434, 5.927, 19.869], [5.981, 9.395, 23.529], [4.162, 4.224, 17.79], [5.65, 7.648, 21.711], [5.594, 2.722, 15.936], [7.118, 0.649, 23.106], [7.821, 3.896, 15.196], [4.535, 9.398, 22.007], [3.096, 7.589, 19.35], [3.161, 2.399, 23.495], [3.056, 4.138, 19.484], [8.362, 4.137, 21.518], [8.288, 4.138, 19.366], [0.728, 5.9, 23.531], [3.353, 7.192, 14.676], [3.169, 9.399, 23.479], [1.318, 0.256, 18.561], [0.391, 0.651, 21.723], [3.11, 0.66, 21.528], [5.597, 5.87, 18.119], [3.897, 9.382, 19.819], [1.867, 4.144, 23.113], [8.412, 2.398, 23.486], [1.398, 8.011, 18.557], [0.402, 7.647, 21.714], [6.867, 7.258, 17.321], [8.375, 7.649, 21.513], [8.082, 0.566, 19.314], [0.393, 6.364, 18.34], [9.618, 5.839, 19.882], [0.727, 9.394, 23.53], [1.834, 2.659, 19.219], [6.822, 0.88, 17.566], [4.353, 2.441, 19.903], [8.736, 0.743, 14.122], [9.958, 4.1, 11.25], [6.898, 9.416, 19.398], [1.321, 5.724, 16.62], [9.893, 4.481, 15.651], [5.358, 8.169, 14.239], [3.553, 1.426, 15.027], [2.201, 8.769, 13.522], [9.313, 5.597, 12.454]]}, "structure_after_r2SCAN": {"cell_angstrom": [10.5, 10.5, 29.0], "elements": "O Si O O O O Si O O O Si O O O Si O O Si O Si O Si O O O Si O Si Si O Si Si O O O O Si O O O O O Si O O O O O Si Si Si Si O O O O O O O O Si O O Si Si Si O O Si O Si O Hf O O O Hf Hf Hf O O O Hf Hf O O O Hf Hf O O Hf O O O O Hf O O Hf Hf Hf O O O O O O Hf O Hf O O O O O Hf O Hf Hf O Hf O Hf O O O O O O Hf O Hf O O O O O Hf Hf O O O O O O O O O Bi Bi O Bi Bi", "tags": "1010111101100101101110101000101111011100001000010010101001000001011011002222222111221221121211111221122211222111212121212121212122112212121112111111111111", "positions_angstrom": [[5.698, 2.322, 13.373], [9.276, 6.598, 9.18], [2.42, 0.446, 11.535], [2.996, 5.014, 5.463], [9.218, 6.361, 15.519], [7.628, 0.689, 11.593], [6.772, 4.098, 15.923], [10.306, 1.224, 11.941], [1.563, 6.036, 7.194], [8.77, 6.465, 10.698], [1.386, 1.606, 12.139], [9.256, 2.443, 7.748], [2.486, 1.594, 9.188], [6.273, 0.276, 15.018], [8.118, 1.306, 7.637], [9.591, 7.59, 17.772], [3.766, 5.439, 12.366], [5.619, 5.34, 8.734], [1.629, 1.872, 13.712], [3.41, 0.596, 10.196], [7.106, 4.131, 17.567], [3.418, 9.474, 7.717], [1.083, 6.016, 12.96], [8.483, 7.932, 8.662], [1.436, 2.32, 16.234], [4.455, 5.193, 6.166], [5.246, 6.572, 5.804], [1.819, 4.564, 6.531], [5.361, 1.569, 14.767], [4.248, 5.209, 7.824], [2.491, 2.416, 14.997], [1.004, 4.021, 10.525], [8.255, 2.913, 12.72], [6.438, 2.909, 10.898], [0.328, 7.123, 9.127], [5.746, 7.254, 12.351], [8.588, 7.478, 16.482], [1.907, 5.36, 10.534], [0.644, 3.569, 9.035], [4.739, 2.2, 7.88], [10.146, 8.079, 6.753], [4.772, 8.794, 7.142], [8.792, 1.359, 12.576], [6.522, 4.073, 8.215], [7.016, 1.912, 6.603], [3.622, 9.763, 9.32], [6.17, 6.789, 8.262], [4.987, 0.897, 10.576], [5.922, 2.996, 7.124], [5.887, 7.631, 6.889], [6.565, 1.347, 10.476], [8.675, 8.676, 7.236], [3.03, 3.944, 14.936], [8.685, 10.321, 7.285], [1.845, 2.923, 11.355], [0.257, 4.085, 6.428], [2.465, 3.141, 7.052], [8.448, 8.882, 15.705], [2.119, 8.528, 7.57], [7.323, 1.287, 9.052], [10.026, 3.853, 7.881], [3.101, 0.407, 6.984], [5.366, 3.873, 5.864], [5.291, 5.784, 11.896], [0.922, 7.451, 7.633], [6.676, 3.234, 12.454], [6.357, 4.795, 12.683], [9.201, 5.213, 8.282], [2.34, 6.12, 11.9], [5.389, 5.45, 10.313], [3.167, 1.871, 7.732], [7.318, 8.254, 6.399], [10.109, 2.371, 21.97], [8.754, 9.374, 23.431], [3.503, 5.87, 23.44], [8.753, 5.87, 23.432], [10.121, 5.869, 21.963], [7.452, 4.118, 23.069], [10.121, 9.372, 21.962], [5.748, 5.351, 15.753], [9.52, 0.74, 17.428], [2.197, 5.696, 19.476], [2.207, 7.62, 23.07], [7.458, 7.621, 23.062], [7.422, 5.849, 19.471], [8.695, 0.634, 21.48], [6.304, 2.372, 23.498], [0.657, 1.818, 18.047], [8.381, 7.848, 19.469], [3.445, 4.113, 21.489], [9.906, 2.316, 19.709], [2.199, 0.622, 23.077], [4.236, 6.907, 17.504], [4.392, 1.002, 17.739], [10.005, 4.23, 17.714], [4.272, 9.55, 13.408], [8.163, 0.286, 15.885], [1.051, 2.371, 23.5], [5.974, 4.118, 21.685], [5.819, 2.28, 18.102], [3.524, 5.613, 15.928], [4.869, 5.871, 21.968], [0.725, 4.118, 21.687], [6.313, 5.876, 23.49], [2.63, 7.707, 11.717], [7.369, 2.439, 19.512], [3.458, 7.623, 21.486], [5.973, 0.625, 21.686], [4.857, 2.372, 21.977], [9.698, 9.404, 19.867], [3.332, 0.675, 19.314], [4.763, 5.895, 19.834], [6.314, 9.369, 23.492], [4.474, 4.205, 17.758], [5.984, 7.622, 21.674], [5.882, 2.695, 15.907], [7.452, 0.623, 23.069], [8.136, 3.868, 15.175], [4.868, 9.372, 21.97], [3.414, 7.558, 19.309], [3.495, 2.374, 23.458], [3.373, 4.109, 19.452], [8.696, 4.112, 21.481], [8.611, 4.113, 19.327], [1.062, 5.874, 23.494], [3.594, 7.194, 14.669], [3.503, 9.374, 23.442], [1.635, 0.236, 18.482], [0.725, 0.625, 21.686], [3.444, 0.634, 21.491], [5.921, 5.845, 18.076], [4.199, 9.359, 19.771], [2.2, 4.118, 23.076], [8.746, 2.372, 23.449], [1.726, 7.989, 18.513], [0.736, 7.621, 21.677], [7.177, 7.226, 17.25], [8.709, 7.623, 21.476], [8.394, 0.538, 19.285], [0.716, 6.347, 18.304], [9.937, 5.832, 19.842], [1.061, 9.368, 23.493], [2.145, 2.642, 19.169], [7.099, 0.838, 17.557], [4.67, 2.418, 19.868], [8.872, 0.796, 14.086], [10.097, 4.144, 11.289], [7.221, 9.379, 19.366], [1.606, 5.699, 16.579], [10.223, 4.472, 15.618], [5.57, 8.19, 14.213], [3.78, 1.42, 15.009], [2.406, 8.748, 13.477], [9.441, 5.652, 12.463]]}, "run_times": ["melt and quench of 2 cells with the learned potential PET-MAD, 64 runs (154 atoms): 1,754 to 5,091 s each on 4 vCPUs (AMD EPYC, Intel Xeon).", "r²SCAN relaxation, 128 runs (154 atoms): 95 to 1,143 s each on 16 vCPUs (AMD EPYC, Intel Xeon).", "HSE06 single point, 4 runs (154 atoms): 344 to 1,081 s each on 16 vCPUs (AMD EPYC, Intel Xeon)."]}